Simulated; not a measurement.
{"material": "amorphous SiO₂/largely crystalline HfO₂ with an oxide layer of 50% Ac and 50% Sn", "family": "dipole layers between amorphous silica and largely crystalline hafnia", "design": {"dopant": "Ac", "codopant": "Sn", "share": 50}, "added_cations_1e14_per_cm2": {"Ac": 3.63, "Sn": 3.63}, "method": "Learned potentials made this structure. NEP89 quenched the two films, and PET-MAD relaxed them, and then, with every mass set to 25 u, melted the middle of the stack at 5000 K, held it at 3200 K for 4.5 ps, cooled it to 1400 K in 9 ps and then to 100 K, and relaxed it. r²SCAN at 500 eV (PAW, Γ point, dipole correction) then relaxed it for up to 12 steps, towards 0.12 eV/Å. Atoms tagged 0 stayed where the potentials put them, and those tagged 2 moved as one body. The undoped stacks' and crystalline oxides' values were calculated beforehand in the DFT code, with the same PAW files. A threshold shift is the vacuum step of a blank, which is the same stack with a layer of HfO₂, less this stack's.", "check_against_measurements": "This method missed its check: for six elements, differences between mean shifts were 0.32 V off, where 0.25 was allowed and predicting no change gives 0.44. That supports a large change's direction, and not its size. The other quantities are unchecked. No measured shift was compared for Ac. No measured shift was compared for Sn.", "limits": "There is no silicon channel, gate metal or fixed charge, and the layer was put at the interface by hand. The potentials have no explicit long-range electrostatics. PET-MAD's energies favour large dipoles more than r²SCAN's do, so it probably exaggerates differences between layers. The slab's free faces can set its gap. The melt's height is fixed by an assumed volume for each oxide, which the added thickness mostly repeats.", "note": "This is one small glass. Its step scatters from glass to glass by 0.6 to 1.2 V, depending on the layer, so only the mean of many is a prediction. A state's shares are as the DFT code divides it among the atoms, and another division would give other shares.", "zero_of_the_shifts": "The blank only adds HfO₂ to HfO₂, which should shift nothing, yet its vacuum step lies 0.26 ± 0.05 V from that of the stack with no layer, for an unknown cause. So the zero of these shifts is unsure by about that much, and those from the blank were mostly more negative than the measured ones.", "threshold_shift_of_all_cells_V": {"mean": -0.503, "standard_error": 0.077, "cells": 111, "mean_from_the_stack_with_no_layer": -0.244}, "r2SCAN": {"vacuum_step_hafnia_less_silica_eV": -1.552, "slab_gap_eV": 2.655, "highest_filled_state_shares": {"O": 0.91, "Si": 0.0, "Hf": 0.01, "Ac": 0.06, "Sn": 0.02}, "lowest_empty_state_shares": {"O": 0.56, "Si": 0.02, "Hf": 0.03, "Ac": 0.02, "Sn": 0.37}, "threshold_shift_V": 0.449, "largest_force_left_eV_per_angstrom": 1.972, "dopants": {"Ac": {"effective_coordination_number": 5.46, "oxygen_bond_angstrom": 2.521, "share_of_its_oxygens_on_Si": 0.35, "share_of_its_oxygens_on_Hf": 0.47}, "Sn": {"effective_coordination_number": 4.92, "oxygen_bond_angstrom": 2.027, "share_of_its_oxygens_on_Si": 0.32, "share_of_its_oxygens_on_Hf": 0.58}}, "Si_O_Si_bridges": 43, "oxygens_on_one_Si": 10, "O_O_bonds": 0}, "structure_from_the_learned_potentials": {"cell_angstrom": [10.5, 10.5, 29.0], "elements": "O Si O Si O O Si Si O Si O Si O O O O Si O O O O Si Si O O O Si O O O O O Si O O O O Si O O O O Si O O Si Si Si O O O Si O O Si O O O O O O Si Si O O O O O Si Si Si Si O O O O O Hf O Hf O Hf O O O O Hf O O O Hf O O O Hf Hf O O O O O Hf O O O Hf O O O O O Hf Hf Hf Hf Hf Hf O O Hf O O O O Hf Hf O Hf O O Hf O Hf O O O O Hf Hf Hf O O O O O Ac O Ac Sn O O O O Ac Sn O O O Sn O O Sn O O Ac O", "tags": "1100011110000011101010000110011010101000100101000000110010011111111111001212111211112212122112111112212212221221121221222122121222221111221212111111111111111111111111", "positions_angstrom": [[0.748, 9.215, 13.102], [6.078, 2.936, 10.459], [5.775, 4.204, 5.282], [0.482, 7.724, 5.925], [7.397, 4.171, 7.292], [2.776, 3.473, 9.602], [5.36, 10.111, 14.995], [2.799, 6.371, 11.136], [5.351, 1.496, 10.845], [7.151, 4.893, 5.845], [1.87, 5.605, 8.16], [2.647, 4.184, 8.171], [4.549, 8.046, 6.183], [10.038, 4.964, 7.156], [7.158, 2.455, 9.369], [8.422, 5.737, 11.41], [5.329, 5.933, 9.633], [0.224, 9.252, 5.38], [5.599, 4.315, 9.732], [6.677, 8.81, 7.296], [9.058, 5.468, 20.29], [1.114, 0.074, 5.833], [10.056, 5.0, 5.525], [2.691, 8.866, 8.086], [0.391, 0.531, 7.201], [1.775, 5.125, 11.377], [2.265, 3.549, 11.146], [0.072, 7.45, 7.5], [1.223, 1.496, 5.052], [10.121, 6.074, 9.622], [9.854, 0.445, 11.741], [8.544, 4.627, 5.021], [2.518, 9.097, 9.716], [0.797, 4.043, 5.045], [3.454, 3.269, 12.178], [3.434, 2.932, 5.336], [6.604, 10.047, 9.537], [5.918, 7.465, 6.814], [4.088, 4.281, 7.435], [10.306, 6.548, 5.043], [3.551, 6.723, 12.534], [8.363, 1.619, 7.386], [0.286, 5.98, 8.181], [1.068, 2.468, 11.228], [2.669, 10.062, 5.886], [8.199, 4.244, 12.084], [9.507, 0.617, 8.009], [7.537, 9.067, 8.641], [5.611, 6.534, 8.106], [2.092, 7.518, 5.873], [8.942, 9.605, 8.113], [4.738, 3.371, 6.239], [7.977, 7.68, 9.43], [9.863, 1.419, 9.392], [7.131, 2.637, 7.776], [1.788, 3.089, 7.298], [9.735, 8.193, 11.258], [5.706, 2.26, 7.009], [6.842, 6.506, 5.877], [3.955, 3.099, 18.241], [3.915, 9.855, 10.099], [10.099, 1.849, 10.94], [5.398, 10.331, 10.621], [5.943, 6.784, 10.863], [8.408, 7.152, 15.19], [2.176, 7.717, 10.509], [4.775, 8.713, 14.305], [1.22, 9.891, 10.337], [0.193, 9.522, 11.632], [9.031, 6.956, 10.458], [1.808, 2.898, 5.661], [3.081, 8.616, 6.521], [3.126, 4.323, 15.232], [2.106, 8.997, 23.975], [5.882, 4.798, 16.33], [5.606, 8.995, 23.971], [5.575, 5.462, 20.164], [0.305, 6.884, 19.854], [9.191, 9.901, 16.503], [3.857, 2.597, 23.537], [3.88, 8.238, 18.231], [3.916, 1.642, 19.811], [7.345, 8.43, 18.365], [0.24, 8.249, 18.248], [3.859, 4.067, 22.146], [7.358, 4.066, 22.156], [5.662, 4.286, 18.412], [2.115, 6.554, 23.92], [2.097, 0.142, 20.347], [0.356, 4.07, 22.159], [7.356, 2.593, 23.542], [1.975, 9.342, 16.417], [7.452, 5.714, 18.263], [9.106, 6.553, 23.927], [3.868, 6.9, 19.833], [0.437, 1.477, 19.892], [6.866, 0.06, 14.586], [2.077, 7.94, 20.004], [9.383, 2.758, 19.58], [2.11, 3.746, 23.967], [7.36, 1.341, 21.956], [5.574, 9.502, 18.521], [3.865, 6.595, 21.961], [0.349, 1.344, 21.961], [2.233, 5.442, 20.35], [5.609, 5.184, 22.444], [0.354, 9.315, 22.162], [7.359, 6.593, 21.965], [0.433, 5.396, 18.486], [3.855, 9.315, 22.155], [9.104, 3.744, 23.975], [9.047, 4.44, 18.39], [7.626, 5.456, 15.295], [3.858, 7.846, 23.548], [2.083, 9.369, 18.478], [0.356, 7.849, 23.555], [9.106, 5.185, 22.451], [2.053, 2.7, 19.944], [5.608, 1.301, 23.907], [7.357, 7.845, 23.551], [3.855, 1.34, 21.956], [9.115, 0.249, 20.253], [7.359, 9.313, 22.157], [5.608, 6.551, 23.921], [9.079, 9.502, 18.523], [0.355, 2.597, 23.545], [5.594, 0.241, 20.23], [5.607, 10.429, 22.438], [0.358, 6.596, 21.97], [9.104, 8.996, 23.979], [2.105, 10.432, 22.444], [5.604, 3.743, 23.968], [7.354, 6.966, 19.851], [3.73, 5.653, 18.158], [3.676, 0.35, 18.302], [7.35, 0.46, 18.229], [2.105, 1.305, 23.912], [9.105, 10.433, 22.445], [7.418, 1.738, 19.75], [2.11, 5.186, 22.445], [0.848, 2.576, 14.699], [9.103, 1.302, 23.918], [5.663, 2.757, 20.0], [5.576, 8.016, 20.087], [8.203, 4.412, 13.686], [10.452, 8.294, 15.172], [5.724, 9.459, 11.934], [2.237, 1.208, 16.023], [2.249, 4.279, 18.667], [9.104, 8.017, 20.113], [0.532, 0.374, 18.265], [9.296, 4.583, 16.33], [9.136, 3.078, 11.455], [3.82, 6.658, 15.785], [5.371, 7.6, 12.654], [7.357, 3.175, 18.234], [1.277, 6.257, 15.516], [4.39, 0.963, 14.821], [0.907, 4.317, 15.552], [5.849, 6.146, 14.025], [6.678, 3.556, 11.861], [8.052, 1.042, 15.958], [5.409, 9.67, 16.553], [3.747, 5.952, 9.892], [4.822, 3.367, 13.973], [1.28, 3.252, 17.272]]}, "structure_after_r2SCAN": {"cell_angstrom": [10.5, 10.5, 29.0], "elements": "O Si O Si O O Si Si O Si O Si O O O O Si O O O O Si Si O O O Si O O O O O Si O O O O Si O O O O Si O O Si Si Si O O O Si O O Si O O O O O O Si Si O O O O O Si Si Si Si O O O O O Hf O Hf O Hf O O O O Hf O O O Hf O O O Hf Hf O O O O O Hf O O O Hf O O O O O Hf Hf Hf Hf Hf Hf O O Hf O O O O Hf Hf O Hf O O Hf O Hf O O O O Hf Hf Hf O O O O O Ac O Ac Sn O O O O Ac Sn O O O Sn O O Sn O O Ac O", "tags": "1100011110000011101010000110011010101000100101000000110010011111111111001212111211112212122112111112212212221221121221222122121222221111221212111111111111111111111111", "positions_angstrom": [[1.03, 9.552, 12.934], [6.051, 2.933, 10.409], [5.775, 4.204, 5.282], [0.482, 7.724, 5.925], [7.397, 4.171, 7.292], [2.793, 3.498, 9.61], [5.34, 10.158, 14.369], [2.791, 6.392, 11.087], [5.326, 1.505, 10.823], [7.151, 4.893, 5.845], [1.87, 5.605, 8.16], [2.647, 4.184, 8.171], [4.549, 8.046, 6.183], [10.038, 4.964, 7.156], [7.173, 2.463, 9.369], [8.481, 5.817, 11.46], [5.3, 5.864, 9.557], [0.224, 9.252, 5.38], [5.497, 4.251, 9.656], [6.677, 8.81, 7.296], [9.543, 5.388, 19.386], [1.114, 0.074, 5.833], [10.056, 5.0, 5.525], [2.691, 8.866, 8.086], [0.391, 0.531, 7.201], [1.765, 5.16, 11.356], [2.255, 3.573, 11.14], [0.072, 7.45, 7.5], [1.223, 1.496, 5.052], [10.147, 6.132, 9.637], [9.822, 0.504, 11.698], [8.544, 4.627, 5.021], [2.524, 9.117, 9.682], [0.797, 4.043, 5.045], [3.405, 3.285, 12.209], [3.434, 2.932, 5.336], [6.588, 10.111, 9.447], [5.918, 7.465, 6.814], [4.088, 4.281, 7.435], [10.306, 6.548, 5.043], [3.619, 6.762, 12.434], [8.363, 1.619, 7.386], [0.286, 5.98, 8.181], [1.069, 2.474, 11.178], [2.669, 10.062, 5.886], [8.189, 4.278, 12.001], [9.507, 0.617, 8.009], [7.537, 9.067, 8.641], [5.611, 6.534, 8.106], [2.092, 7.518, 5.873], [8.942, 9.605, 8.113], [4.738, 3.371, 6.239], [8.024, 7.784, 9.548], [9.878, 1.439, 9.362], [7.131, 2.637, 7.776], [1.788, 3.089, 7.298], [9.855, 8.22, 11.396], [5.706, 2.26, 7.009], [6.842, 6.506, 5.877], [4.373, 2.88, 17.503], [3.91, 9.864, 10.106], [10.086, 1.912, 10.884], [5.404, 10.36, 10.54], [6.035, 6.646, 10.752], [8.383, 7.36, 14.752], [2.156, 7.766, 10.525], [4.802, 8.714, 13.955], [1.199, 9.941, 10.201], [0.254, 9.661, 11.527], [9.099, 7.018, 10.507], [1.808, 2.898, 5.661], [3.081, 8.616, 6.521], [3.022, 3.863, 15.431], [2.609, 8.899, 23.126], [6.058, 4.504, 15.734], [6.109, 8.897, 23.122], [6.108, 5.354, 19.363], [0.844, 6.73, 19.019], [9.696, 9.802, 15.606], [4.36, 2.5, 22.688], [4.423, 8.024, 17.378], [4.34, 1.463, 19.012], [7.845, 8.413, 17.574], [0.668, 8.052, 17.41], [4.362, 3.969, 21.297], [7.861, 3.968, 21.306], [6.041, 4.087, 17.737], [2.618, 6.456, 23.071], [2.57, 0.084, 19.478], [0.858, 3.972, 21.31], [7.858, 2.495, 22.693], [2.401, 8.859, 15.636], [7.918, 5.64, 17.319], [9.608, 6.455, 23.078], [4.316, 6.712, 19.037], [0.936, 1.456, 18.965], [6.789, 0.411, 13.83], [2.579, 7.847, 19.13], [9.766, 2.659, 19.022], [2.612, 3.648, 23.118], [7.863, 1.243, 21.107], [5.976, 9.308, 17.881], [4.367, 6.497, 21.112], [0.851, 1.246, 21.112], [2.651, 5.328, 19.493], [6.112, 5.086, 21.594], [0.856, 9.218, 21.312], [7.862, 6.496, 21.116], [0.989, 5.326, 17.587], [4.358, 9.217, 21.306], [9.607, 3.647, 23.126], [9.582, 4.242, 17.67], [7.731, 5.591, 15.086], [4.36, 7.748, 22.699], [2.581, 9.232, 17.629], [0.859, 7.751, 22.706], [9.609, 5.088, 21.602], [2.566, 2.62, 19.234], [6.11, 1.204, 23.058], [7.859, 7.748, 22.702], [4.358, 1.242, 21.106], [9.621, 0.14, 19.428], [7.861, 9.215, 21.308], [6.11, 6.453, 23.072], [9.673, 9.358, 17.868], [0.857, 2.5, 22.696], [6.165, 0.113, 19.406], [6.11, 10.331, 21.589], [0.861, 6.498, 21.12], [9.607, 8.899, 23.13], [2.607, 10.335, 21.595], [6.106, 3.645, 23.119], [7.858, 6.843, 18.994], [4.182, 5.425, 17.473], [4.249, 0.051, 17.569], [8.032, 0.452, 17.326], [2.607, 1.208, 23.063], [9.607, 10.335, 21.596], [7.924, 1.656, 18.981], [2.612, 5.088, 21.596], [0.498, 2.554, 13.997], [9.605, 1.204, 23.069], [6.127, 2.586, 19.223], [6.059, 7.863, 19.309], [8.199, 4.342, 13.587], [10.672, 7.794, 14.461], [5.836, 9.44, 11.806], [1.703, 0.711, 14.763], [2.661, 4.028, 17.746], [9.602, 7.906, 19.327], [0.945, 0.113, 17.439], [9.664, 4.745, 15.672], [9.132, 3.159, 11.318], [3.821, 6.703, 15.245], [5.5, 7.533, 12.407], [7.849, 3.101, 17.488], [1.51, 5.932, 14.49], [4.243, 0.815, 14.36], [0.976, 4.068, 15.049], [5.995, 6.235, 13.832], [6.665, 3.601, 11.775], [7.962, -0.14, 15.318], [6.135, 9.73, 15.822], [3.736, 6.014, 9.841], [4.931, 3.203, 13.96], [0.981, 2.85, 16.988]]}, "run_times": ["melt and quench of 2 cells with the learned potential PET-MAD, 64 runs (166 atoms): 2,729 to 7,114 s each on 4 vCPUs (AMD EPYC, Intel Xeon).", "r²SCAN relaxation, 127 runs (166 atoms): 375 to 3,554 s each on 16 vCPUs (AMD EPYC, Intel Xeon).", "HSE06 single point, 3 runs (166 atoms): 745 to 1,917 s each on 16 vCPUs (AMD EPYC, Intel Xeon)."]}